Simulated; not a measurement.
{"formula": "C16H15", "space_group": "P-1", "property": "spin–orbit splittings at the band edges", "method": {"name": "r²SCAN with spin–orbit coupling", "program": "dft", "known_error": "In our tests on 11 semiconductors with no atom heavier than tellurium, r²SCAN's split-off energies were typically 5% under the measured ones (in Carrier and Wei, arXiv:cond-mat/0403409), while its gaps are usually too narrow, and its spin splittings have had only one test against measurement (Sakano et al., arXiv:1205.3005)."}, "notes": ["The bands, and so the gap, were made self-consistent with spin–orbit coupling, with no atom moved.", "The crystal has an inversion, which with time reversal keeps every level twofold, so no band's spins are split.", "Coordinates of k are in the reciprocal axes of the conventional cell."], "caution": "The crystal's structure or ground state is in some doubt; see the notes after the results.", "values": {"r²SCAN_gap_without_the_coupling_eV": 1.15, "r²SCAN_gap_with_the_coupling_eV": 1.15, "valence_top_at": "zone-boundary point k = (0, 0.5, −0.5)", "conduction_bottom_at": "zone-boundary point k = (0, 0.5, −0.5)", "valence_spin_splitting_meV": 0, "valence_spin_splitting_coefficient_α_eV_Å": 0, "conduction_spin_splitting_meV": 0, "conduction_spin_splitting_coefficient_α_eV_Å": 0}, "structure": {"cell": {"a": 8.011, "b": 8.686, "c": 9.062, "alpha": 118.63, "beta": 92.65, "gamma": 101.54}, "sites": [["C", "2i", 0.0553, 0.4068, 0.1648], ["C", "2i", 0.0567, 0.8883, 0.1677], ["C", "2i", 0.0793, 0.2587, 0.8603], ["C", "2i", 0.0814, 0.7432, 0.8713], ["C", "2i", 0.1094, 0.5602, 0.3291], ["C", "2i", 0.1352, 0.8915, 0.035], ["C", "2i", 0.1366, 0.4073, 0.0288], ["C", "2i", 0.1559, 0.2681, 0.7267], ["C", "2i", 0.2426, 0.7081, 0.3618], ["C", "2i", 0.2699, 0.5594, 0.0602], ["C", "2i", 0.2821, 0.0481, 0.0701], ["C", "2i", 0.2884, 0.4154, 0.7563], ["C", "2i", 0.2978, 0.8674, 0.5389], ["C", "2i", 0.3197, 0.708, 0.2275], ["C", "2i", 0.343, 0.5601, 0.9218], ["C", "2i", 0.3639, 0.4237, 0.6112], ["H", "2i", 0.0446, 0.5625, 0.4325], ["H", "2i", 0.0992, 0.0033, 0.2962], ["H", "2i", 0.111, 0.1553, 0.5976], ["H", "2i", 0.1433, 0.7437, 0.7674], ["H", "2i", 0.1895, 0.8883, 0.6089], ["H", "2i", 0.2632, 0.176, 0.1699], ["H", "2i", 0.2913, 0.4862, 0.559], ["H", "2i", 0.2956, 0.0595, 0.9561], ["H", "2i", 0.3528, 0.9919, 0.5371], ["H", "2i", 0.3602, 0.2886, 0.5067], ["H", "2i", 0.3962, 0.8478, 0.6121], ["H", "2i", 0.4043, 0.0312, 0.1122], ["H", "2i", 0.4222, 0.8235, 0.2506], ["H", "2i", 0.4475, 0.675, 0.9466], ["H", "2i", 0.4979, 0.5037, 0.6521]], "relaxed_in": "r²SCAN+rVV10", "starting_structure": "a measured one from the Crystallography Open Database"}, "ground_state": {"method": "r²SCAN+rVV10", "program": "dft", "energy_above_hull_meV_per_atom": 110, "magnetic_order": "none"}, "notes_on_the_results": {"notes": ["Without the coupling, neither edge is a threefold level that lies clear of the other bands, so no split-off energy is given.", "The remaining notes are on the crystal's structure and ground state.", "The crystal's relaxation began in space group P1 with 62 atoms in the primitive cell, and ended within 0.03 Å of the higher symmetry of space group P-1.", "In our tests on crystals of molecules, so narrow a gap in r²SCAN+rVV10 was typically 25 to 40% narrower than HSE06's, which may itself be too narrow."]}, "run_times": {"this_property": ["r²SCAN single point, 2 runs (62 atoms): 13 s (3×3×3 k-mesh) and 27 s (80 k-points) on 16 vCPUs (AMD EPYC).", "r²SCAN single point with band energies, 2 runs (62 atoms, 3×3×3 k-mesh): 19 s (bands at 24 k-points) and 38 s (bands at 106 k-points) on 16 vCPUs (AMD EPYC).", "r²SCAN+SOC single point with band energies (62 atoms, 3×3×3 k-mesh, with a search for the band edges over many further k-points): 33 s on 16 vCPUs (AMD EPYC).", "Together these used 35 vCPU-minutes."]}}